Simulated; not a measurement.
{"formula": "ZnAs2", "space_group": "P2_1/c", "property": "point defect", "of": {"defect": "O on As's site", "site": ["As", "4e", 0.067, 0.7442, 0.8924]}, "method": {"name": "r²SCAN supercell at one k-point, searched from several starting structures in PBEsol, corrected for its size, and set against HSE06's band edges", "program": "VASP 6.6.1, with our DFT code for the band edges and the permittivity, and pydefect 0.10.1 for the correction", "known_error": "Twenty donors' levels were 0.15 eV from measured ones on average, but the seven deeper than 0.1 eV were 0.4 off and the worst 1.4; formation energies were 0.5 eV off for Schottky and Frenkel pairs, nearly all in halides, and a like calculation of neutral oxygen vacancies was 0.8 eV off."}, "notes": ["O₂ is taken as no richer than at 1000 K and 1 bar, and all else is at 0 K."], "caution": "Some of these results are doubtful; see the notes after them.", "structure": {"cell": {"a": 9.274, "b": 7.69, "c": 8.015, "beta": 102.48}, "sites": [["Zn", "4e", 0.0817, 0.2493, 0.3946], ["Zn", "4e", 0.3888, 0.6002, 0.2232], ["As", "4e", 0.067, 0.7442, 0.8924], ["As", "4e", 0.2377, 0.5127, 0.4329], ["As", "4e", 0.2434, 0.5082, 0.9364], ["As", "4e", 0.3852, 0.5759, 0.7194]], "relaxed_in": "r²SCAN", "starting_structure": "a measured one from the Crystallography Open Database"}, "values": {"host_band_gap_eV": 0.91, "stable_charges": [1, 0, -1], "transition_levels": [{"charges": "+1/0", "above_valence_band_eV": 0.04, "below_conduction_band_eV": 0.88}, {"charges": "0/-1", "above_valence_band_eV": 0.35, "below_conduction_band_eV": 0.56}], "formation_energy_with_fermi_level_at_valence_band_top_eV": {"+1": 2.09, "0": 2.13, "-1": 2.48}, "formation_energy_with_fermi_level_in_mid_gap_eV": 2.03, "growth_for_these_energies": {"favours_the_defect": "most", "chemical_potentials_from_elements_at_0_K_eV": {"O": -2.6, "As": 0.0}, "in_equilibrium_with": ["elemental As", "solid ZnO from the Materials Project"]}, "unpaired_electrons": {"+1": 0, "0": 1, "-1": 0}, "capture_of_a_carrier": {"charge_before": 0, "captures": "electron", "zero_phonon_line_eV": 0.56, "relaxation_energy_eV": 0.52, "mean_phonon_energy_meV": 12, "huang_rhys_factor": 41.5, "classical_barrier_to_nonradiative_capture_eV": 0.0, "emission_peak_if_radiative_eV": null, "emission_width_at_300_K_eV": null}}, "ground_state": {"method": "r²SCAN", "program": "our DFT code", "energy_above_hull_meV_per_atom": 0, "magnetic_order": "none"}, "notes_on_the_results": {"notes": ["Charges from +1 to −1 were calculated, in a supercell of 48 atoms whose images lie 10.9 Å apart. There, at one mean-value k-point, away from Γ, VASP relaxed 13 defect structures with PBEsol, and then, with r²SCAN, the best at each charge that the defect held. A relaxation stops, often at its first step in the second functional, once it is predicted to gain under 4 meV more in the first or 8 meV in the second, and that gain is counted. One that runs out of steps may have up to 50 meV left. The size correction (after Kumagai and Oba) uses a static permittivity of 11.2 to 12.5 by axis, from our DFT code's perturbation theory with r²SCAN. That functional gives this crystal a direct gap of only 0.52 eV, so the permittivity is a rough one, from a coarse k-mesh that avoids the points of high symmetry. Of three sites it is on the one that is lowest at a charge of +1, by 0.20 and 0.26 eV in PBEsol. Its other charges were started only there, and on another site its levels may differ. Of the four sites that As has, only three were calculated.", "Aligned by the mean electrostatic potential, HSE06's valence-band top lies 0.19 eV below r²SCAN's, and its conduction-band bottom 0.22 eV above r²SCAN's, whose gap is 0.51 eV with the supercell's settings. Unless it is said below, a deep level stays put while those edges move, so its depth changes by that edge's shift.", "At a charge of +1, it has 2 As at 2.02 Å and 2 Zn at 2.28 Å, where As had 2 Zn at 2.41 Å and 2 As at 2.42 Å, and lies 0.3 Å off the site. At a charge of 0, with one unpaired electron and 59% of the atoms' spin on one As, it has 1 As at 1.87 Å and 2 Zn at 2.03 Å, where As had 2 Zn at 2.41 Å and 2 As at 2.42 Å, and lies 0.5 Å off the site. At a charge of −1, it has 1 As at 1.86 Å and 2 Zn at 2.00 Å, where As had 2 Zn at 2.41 Å and 2 As at 2.42 Å, and lies 0.9 Å off the site, and one Zn atom has moved 1.3 Å towards the defect's site.", "At a charge of 0 the defect can capture an electron from the conduction-band bottom, which frees 0.56 eV. The atoms then move, by 12.5 amu^½ Å in mass-weighted distance, and give 0.52 eV to phonons, so the emission peaks at 0.04 eV. By the forces that set off that motion, the phonons' mean energy is 12 meV, and so the Huang–Rhys factor is 41. That makes the band 0.19 eV wide at half its height in the cold, and 0.39 eV at 300 K. The two states' parabolas cross 0.00 eV up, which is the classical barrier to capture without light. Any error in HSE06's gap passes into these energies. Stiff modes rule the phonons' mean energy, so the Huang–Rhys factor is a lower bound. By these energies so much of what the capture frees goes to phonons that it would hardly give light, so its peak and width are only for information. In our tests in GaN, this method's emission peaks were 0.15 to 0.9 eV too low.", "The level (+1/0) lies inside r²SCAN's own valence band, and would leave the gap if it moved with that edge to HSE06's. The level (+1/0) lies so near the valence-band top that the charge +1 may not be stable. Only the nearest neighbours are listed, so longer bonds may be left out.", "The remaining notes are on the crystal's structure and ground state.", "At its size, the gap in r²SCAN is typically 20 to 40% too narrow, by our tests, and can be under half the real one."]}, "run_times": {"this_property": ["Our DFT code, r²SCAN single point (24 atoms, 3×3×3 k-mesh): 22 s on 4 vCPUs (AMD EPYC).", "Our DFT code, HSE06 single point with band energies (24 atoms, 30 k-points, bands at 2 k-points): 3.9 min on 32 vCPUs (AMD EPYC).", "Our DFT code, r²SCAN single point with band energies (24 atoms, 36 k-points, bands at 4 k-points): 10 s on 16 vCPUs (AMD EPYC).", "Our DFT code, r²SCAN DFPT permittivity and Born charges with their ground state (24 atoms, 18 k-points): 9.9 min on 16 vCPUs (AMD EPYC).", "Our DFT code, r²SCAN DFPT Γ-point phonons with their ground state (24 atoms, 18 k-points): 60 min on 16 vCPUs (AMD EPYC).", "pydefect, finite-size charge corrections, 14 runs: 2 to 3 s each on 4 vCPUs (AMD EPYC), summing to 30 s.", "Its runs, timed or not, include those on the perfect crystal, and any on an element, but not those behind its hull of competing phases."]}}